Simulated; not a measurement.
{"molecule": "ScCl3(OH2)", "what": "The cross section and rate for the ionisation of aquatrichloroscandium by electrons, with its polarisability, in the gas", "formula": "H2Cl3OSc", "ligands": {"OH2": "aqua"}, "about": "Each species is calculated as one molecule in vacuum, in its lowest form found. Molecules are chosen to fill series, and some have never been made.", "series": ["The ions of MCl3(OH2), in the gas", "The ions of ScCl3L (L neutral), in the gas"], "method": {"structure": "The lowest form found of the neutral, a singlet, from starts that the learned potential OrbMol-v2 proposed. It was relaxed in ωB97X-D3(BJ), in PySCF.", "cross_section": "The binary-encounter-Bethe (BEB) model of Kim and Rudd (Phys. Rev. A 50, 3954), a formula with no fitted constant, on the binding and kinetic energies of Hartree–Fock orbitals from PySCF 2.15.1. Those are in def2-TZVP. The level with the largest share (95%) of the orbital that ωB97X-D3(BJ)'s ion lacks is moved to ωB97M-V's vertical ionisation energy, as is any that lies above that, and the others keep Hartree–Fock's energies, which are often too deep. The rates depend strongly on those levels, so they're rougher than the peak. It's the total over all the ions that a collision gives, but leaves out excitation followed by autoionisation. Orbitals of like energies are listed together. Atoms beyond Ne have that basis uncontracted, and SBKJC core potentials, after Huo and Kim (Chem. Phys. Lett. 319, 576). Ionisation from those cores is left out.", "on_G₀W₀'s_levels": "The same sum, on ωB97X-D3(BJ)'s orbitals in that basis, with their binding energies from PySCF's G₀W₀ (density-fitted, by analytic continuation), and with no level moved. Each estimates a band of the photoelectron spectrum, without spin–orbit coupling, though beyond about 20 eV a real band often breaks up into satellites. Levels that DFT puts deeper than 40 eV only keep DFT's energies, and are marked so. A level's make-up is Löwdin's, in the free atoms' orbitals.", "dipole_and_polarisability": "ωB97M-V without its VV10 term, in PySCF, with all electrons in x2c-TZVPPall and diffuse functions. The polarisability is the electronic part alone, from the dipole in small static fields."}, "checks_against_measurements": ["On 1 measured peak cross section of a transition metal's compound, BEB on Hartree–Fock's levels is off by 0.30 Å² (2.0%), but that is too few to judge. BEB on G₀W₀'s levels is off by 9.7%.", "The rates, and the cross sections away from the peak, aren't checked.", "On 23 measured first photoelectron bands of transition metals' compounds (mostly closed shells), G₀W₀ is off by a mean of 0.25 eV (2.6%) and at most 0.7 eV, which passes the limit of 5% that was set beforehand. Their deeper levels aren't checked.", "On 16 measured polarisabilities (of hydrides, halides, three metallocenes and OsO4), ωB97M-V is off by a mean of 0.31 Å³ (3.6%), which passes the limit of 6% that was set beforehand, as do its trends. It had no case like this one, so this counts as unchecked."], "vertical_ionisation_energy_eV": {"ωB97M-V": 11.11, "PBE0-D3(BJ)": 10.6, "r²SCAN-D4": 10.33, "B2GP-PLYP-D3(BJ)": 11.14, "CCSD(T)": 11.22}, "Hartree–Fock_orbitals_[binding_eV,kinetic_eV,electrons]": [[11.9, 23.2, 2, "moved to the ionisation energy"], [12.4, 22.5, 6], [12.7, 22.1, 4], [13.2, 27.3, 4], [13.8, 24.2, 2], [17.7, 61.1, 2], [20.0, 57.9, 2], [23.1, 49.6, 2], [28.6, 15.7, 6], [40.2, 72.4, 2], [45.9, 56.8, 6], [73.6, 32.6, 2], [563.0, 794.3, 2]], "BEB_cross_section_Å²": {"12 eV": 0.108, "15 eV": 1.96, "20 eV": 5.53, "30 eV": 10.1, "50 eV": 13.8, "70 eV": 14.5, "100 eV": 14.1, "200 eV": 11.1, "500 eV": 6.51, "1000 eV": 3.94}, "its_peak": {"eV": 72, "Å²": 14.5}, "BEB_rate_coefficient_for_Maxwellian_electrons_m³_per_s": {"kT = 2 eV": {"value": 2.4e-16, "with_the_methods'_highest_and_lowest_ionisation_energies": [2.4e-16, 2.8e-16]}, "kT = 3 eV": {"value": 2.5e-15, "with_the_methods'_highest_and_lowest_ionisation_energies": [2.5e-15, 2.7e-15]}, "kT = 5 eV": {"value": 1.8e-14, "with_the_methods'_highest_and_lowest_ionisation_energies": [1.8e-14, 2e-14]}, "kT = 10 eV": {"value": 1e-13, "with_the_methods'_highest_and_lowest_ionisation_energies": [1e-13, 1e-13]}}, "on_G₀W₀'s_levels": {"G₀W₀_levels_[binding_eV,kinetic_eV,electrons,make-up]": [[11.3, 23.6, 2, "100% Cl 3p"], [11.7, 23.2, 6, "94% Cl 3p"], [11.9, 23.1, 4, "90% Cl 3p"], [12.3, 28.9, 4, "86% Cl 3p"], [12.9, 25.3, 2, "87% Cl 3p"], [15.8, 61.1, 2, "94% O 2p"], [18.3, 59.5, 2, "82% O 2p"], [21.9, 50.6, 2, "71% O 2p, 26% H 1s"], [23.9, 15.9, 6, "90% Cl 3s"], [35.4, 72.9, 2, "70% O 2s, 23% H 1s"], [40.3, 56.2, 6, "98% Sc 3p", "DFT's"], [63.2, 32.3, 2, "98% Sc 3s", "DFT's"], [526.3, 793.8, 2, "100% O 1s", "DFT's"]], "BEB_cross_section_Å²": {"12 eV": 0.184, "15 eV": 2.75, "20 eV": 6.68, "30 eV": 11.8, "50 eV": 15.7, "70 eV": 16.4, "100 eV": 15.8, "200 eV": 12.3, "500 eV": 7.17, "1000 eV": 4.33}, "its_peak": {"eV": 70, "Å²": 16.4}, "BEB_rate_coefficient_for_Maxwellian_electrons_m³_per_s": {"kT = 2 eV": 3.4e-16, "kT = 3 eV": 3.3e-15, "kT = 5 eV": 2.3e-14, "kT = 10 eV": 1.2e-13}, "agreement": "Its first level, at 11.27 eV, is 1% above ωB97M-V's vertical ionisation energy without its spin–orbit shift. Its peak is 13% above that on Hartree–Fock's levels, and its rate at kT = 3 eV is 32% above theirs."}, "in_ωB97M-V": {"dipole_moment_D": 5.22, "mean_polarisability_Å³": 12.4}, "atoms_in_ωB97X-D3(BJ)_Å": "Sc 0.000 0.000 0.000; Cl 0.781 -0.646 -2.062; Cl 1.543 0.368 1.640; Cl -2.093 -0.681 0.658; O -0.704 1.939 -0.717; H -0.482 2.161 -1.629; H -1.641 2.127 -0.577", "run_times": ["ωB97X-D3(BJ) relaxations of a neutral species, with its vibrations, and its single points in four functionals and with spin–orbit coupling, and its ions at that structure, its Hartree–Fock orbitals and its dipole in small fields, in PySCF (7 atoms): 590 s on 4 vCPUs (AMD EPYC).", "ωB97X-D3(BJ) single points of a neutral and its cation, with the neutral's Hartree–Fock orbitals and G0W0 levels, in PySCF (7 atoms): 57 s on 4 vCPUs (Intel Xeon)."]}